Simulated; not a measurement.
{"formula": "SrV2O6", "space_group": "C2/m", "property": "point defect", "of": {"defect": "Si on V's site"}, "method": {"name": "r²SCAN supercell at one k-point, searched from several starting structures in PBEsol, relaxed in VASP, given its energies by single points in our DFT code, corrected for its size, and set against HSE06's band edges", "program": "VASP 6.6.1 for the supercells' structures, with our DFT code for their energies, our DFT code for the band edges and the permittivity, and pydefect 0.10.1 for the correction", "known_error": "Twenty-four acceptors' levels were 0.26 eV from measured ones on average, and mostly too deep; formation energies were 0.5 eV off for Schottky and Frenkel pairs, nearly all in halides, and a like calculation of neutral oxygen vacancies was 0.8 eV off. All those tests but the oxygen vacancies' had VASP's energies for the supercells, and not our DFT code's. The cells weren't relaxed again in our DFT code, which would usually change the energies only slightly. A capture's relaxation and emission peak are more sensitive to that."}, "notes": ["Charges from +3 to −1 were calculated, in a supercell of 72 atoms whose images lie 9.8 Å apart. There, at one mean-value k-point, away from Γ, VASP relaxed 14 defect structures with PBEsol, and then, with r²SCAN, the best at each charge that the defect held. A relaxation stops, often at its first step in the second functional, once it is predicted to gain under 4 meV more in the first or 8 meV in the second, and that gain is counted. One that runs out of steps may have up to 50 meV left. The size correction (after Kumagai and Oba) uses a static permittivity of 9 to 32 by axis.", "The remaining notes are on the crystal's structure and ground state.", "In our tests on thirteen oxides of pentavalent V, the gap in r²SCAN was from 13% narrower than the measured one to 30% wider, and more often wider."], "caution": "Some of these results are doubtful; see the notes after them.", "structure": {"cell": {"a": 9.298, "b": 3.635, "c": 7.397, "beta": 109.35}, "sites": [["Sr", "2a", 0, 0, 0], ["V", "4i", 0.1858, 0, 0.6307], ["O", "4i", 0.0244, 0, 0.6794], ["O", "4i", 0.3019, 0, 0.4355], ["O", "4i", 0.3184, 0, 0.8488]], "relaxed_in": "r²SCAN", "starting_structure": "a calculated one from the Alexandria database"}, "values": {"host_band_gap_eV": 4.0, "stable_charges": [2, 1, -1], "transition_levels": [{"charges": "+2/+1", "above_valence_band_eV": 0.76, "below_conduction_band_eV": 3.24}, {"charges": "+1/-1", "above_valence_band_eV": 1.68, "below_conduction_band_eV": 2.32}], "formation_energy_with_fermi_level_at_valence_band_top_eV": {"+2": -0.16, "+1": null, "0": 2.56, "-1": 3.95}, "formation_energy_with_fermi_level_in_mid_gap_eV": 1.95, "growth_for_these_energies": {"favours_the_defect": "most", "chemical_potentials_from_elements_at_0_K_eV": {"Si": -6.86, "V": -5.92}, "in_equilibrium_with": ["the phases into which the crystal would decompose, in its place", "O₂ gas at 1000 K and 1 bar", "solid V₂O₅ from our own calculations", "solid SiO₂ from the Materials Project"]}, "unpaired_electrons": {"+2": 1, "+1": null, "-1": 0}, "capture_of_a_carrier": {"charge_before": 0, "captures": "electron", "zero_phonon_line_eV": 2.6, "relaxation_energy_eV": null, "mean_phonon_energy_meV": null, "huang_rhys_factor": null, "classical_barrier_to_nonradiative_capture_eV": null, "emission_peak_if_radiative_eV": null, "emission_width_at_300_K_eV": null}}, "ground_state": {"method": "r²SCAN", "program": "our DFT code", "energy_above_hull_meV_per_atom": 33, "magnetic_order": "none"}, "notes_on_the_results": {"notes": ["The perfect crystal gains by a distortion that a defect or a carrier set off in another calculation, so it is probably unstable at 0 K, and these numbers are for the undistorted form.", "Aligned by the mean electrostatic potential, HSE06's valence-band top lies 0.67 eV below r²SCAN's, and its conduction-band bottom 0.52 eV above r²SCAN's, whose gap is 2.80 eV with the supercell's settings. Unless it is said below, a deep level stays put while those edges move, so its depth changes by that edge's shift.", "The formation energies and levels are from single points in our DFT code with r²SCAN, at the same k-point, on the structures that VASP relaxed: the perfect cell's and the defect's at charges of +3, +2, +1, 0 and −1. The elements' energies are our DFT code's too, as the chemical potentials are. The structures, the spins, the orbitals that decide which states count and the relaxation that follows a capture are VASP's. So are r²SCAN's own gap and band edges above, and the energy by which the perfect crystal traps a carrier, which therefore compares only roughly with the energies here.", "The level (+1/−1) takes more than one electron at once (negative U), and there the charge 0 lies 0.28 eV higher.", "At a charge of −1, it has 5 O at 1.64 to 1.85 Å, where V had 4 O at 1.66 to 1.90 Å. At a charge of +1, it has 6 O at 1.73 to 1.80 Å, where V had 4 O at 1.66 to 1.90 Å, and lies 0.4 Å off the site, and one O atom has moved 1.0 Å off its site, and two O have formed a bond of 1.52 Å. At a charge of +2, with one unpaired electron and 82% of the atoms' spin on two O, it has 6 O at 1.68 to 1.93 Å, where V had 4 O at 1.66 to 1.90 Å, and lies 0.6 Å off the site, and one O atom has moved 1.0 Å off its site, and two O have formed a bond of 1.38 Å.", "These energies put the crystal 29 meV per atom above its competing phases of other formulas, which is within the functional's error, so it is taken as level with them, which narrows the chemical potentials' range or fixes them.", "At a charge of 0 the defect can capture an electron from the conduction-band bottom, which frees 2.60 eV. The energy that the atoms then give to phonons is too sensitive to the small forces that were left on the initial structure, so it isn't given, and nor is what follows from it. Any error in HSE06's gap passes into these energies. This capture is at the level (0/−1), 1.40 eV above the valence-band top and 2.60 eV below the conduction-band bottom. That isn't among the levels above, since the state at a charge of 0 misses being stable by 0.28 eV where it comes nearest. In that state, with one unpaired electron and 58% of the atoms' spin on one O, it has 5 O at 1.63 to 1.80 Å, where V had 4 O at 1.66 to 1.90 Å. The electron is taken from its band's edge, though by this method it first traps itself in this crystal, by 0.62 eV, which would lower the zero-phonon line by as much.", "O₂ is taken as no richer than at 1000 K and 1 bar, and all else is at 0 K. With the Fermi level near enough to the valence-band top, or less than 0.05 eV below the conduction-band bottom, its energy is below zero, so it would form until it had pushed the Fermi level back.", "By this method, the last hole at a charge of +2 is bound hardly more deeply, if at all, than one that traps itself in the perfect crystal, which gains 0.70 eV with its self-interaction avoided. So it may belong or pass to the host, and that charge may not be stable. This Si has no valence electron left to give once the defect's charge is −1, so at +1 the further holes are on the host's atoms. Only the nearest neighbours are listed, so longer bonds may be left out. In such a compound of V, HSE06's gap may be too wide as well as too narrow, and the levels' depths err with it. The edges' error also passes into the formation energies of charged states, and of those with a shallow or localised carrier.", "With two or more holes, this defect may have a lower structure than the search found, since two O atoms can then bond, and not every pair was tried. So the values that this is likeliest to change aren't given, and the others are for the structures that were found.", "The remaining notes are on the crystal's structure and ground state.", "The crystal lies 33 meV per atom above another structure of this formula, a measured one (COD 1540209) in space group Pnma."]}, "run_times": {"this_property": ["Our DFT code, r²SCAN single point (9 atoms, 100 k-points): 10 s on 4 vCPUs (Intel Xeon).", "Our DFT code, HSE06 single point with band energies (9 atoms, 100 k-points, bands at 2 k-points): 44 s on 16 vCPUs (AMD EPYC).", "Our DFT code, r²SCAN single point with band energies (9 atoms, 192 k-points, bands at 4 k-points): 12 s on 4 vCPUs (Intel Xeon).", "Our DFT code, r²SCAN DFPT Γ-point phonons, permittivity and Born charges with their ground state (9 atoms, 120 k-points, further k-points of its own for the field's response): 17 s on 16 vCPUs (AMD EPYC).", "pydefect, finite-size charge corrections, 17 runs: 2 to 3 s each on 4 vCPUs, summing to 35 s.", "Our DFT code, r²SCAN single point, 6 runs (72 atoms, 1 k-point): from 27 s (charged cell) to 46 s (spin-polarised, charged cell) on 4 vCPUs (Intel Xeon), summing to 3.5 min.", "Its runs, timed or not, include those on the perfect crystal, and any on an element, but not those behind its hull of competing phases."]}}